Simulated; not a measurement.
{"formula": "Y8PdGe3Te4", "space_group": "R-3m", "property": "orbital make-up of the electronic states", "method": {"name": "r²SCAN+rVV10, with Löwdin's projections of the states", "program": "our DFT code", "known_error": "In our tests on 61 crystals, our DFT code and VASP agreed within 0.05 eV on a centre and 1 point on a share nine times in ten, but another choice of orbitals often changes a share by 10 to 60% of itself, and typically moves a centre by 0.1 eV, or by 0.3 for an early metal's d and 0.7 for a metal's p."}, "notes": ["Our DFT code projects the states on free atoms' orbitals, made orthogonal by Löwdin's method, and our own script averages over energy, so counts and shares are approximate.", "A shell's centre is the mean energy of the middle 80% of its filled states, over all its element's atoms, and its marks are the means around their 10% and 90% points. Its count includes its share of the bonds, so a formally empty shell has one too.", "Energies are from the Fermi level, and states are counted down to −12 eV, or −17 for Y 4d, Ge 4s, Ge 4p, Te 5s and Te 5p. A shell may have gaps between its marks, so its centre is a mean and needn't be a level. Weight in a distant band can pull a mark far out, and the centre too.", "Densities of states are of both spins, and are converged to about 5%, except beside narrow peaks and in dips. Those at the Fermi level are averaged over about 0.1 eV, so beside a steep edge they take in its tail.", "The rest of the states lies in shells that aren't named, such as most elements' outer s, or in no orbital, as between the atoms. Most metals' empty p shells aren't projected on, so their neighbours' counts and shares take in part of that weight.", "The d shell of Y is wide enough to take in part of the neighbours' states, so its weight in the filled states and at the Fermi level can be too high.", "These states are calculated without spin–orbit coupling, which would split Te 5p."], "structure": {"cell": {"a": 8.425, "c": 21.236}, "sites": [["Y", "6c", 0, 0, 0.26], ["Y", "18h", 0.1657, 0.8343, 0.5934], ["Pd", "3a", 0, 0, 0], ["Ge", "9e", 0.5, 0, 0], ["Te", "3b", 0, 0, 0.5], ["Te", "9d", 0.5, 0, 0.5]], "relaxed_in": "r²SCAN+rVV10", "starting_structure": "a calculated one from the Alexandria database"}, "values": {"filled_shells": {"Y 4d": {"electrons_per_atom": 2.0, "centre_eV": -2.67, "lower_mark_eV": null, "upper_mark_eV": -0.6}, "Pd 4d": {"electrons_per_atom": 9.3, "centre_eV": -3.49, "lower_mark_eV": -3.8, "upper_mark_eV": -3.0}, "Ge 4s": {"electrons_per_atom": 1.4, "centre_eV": -8.15, "lower_mark_eV": -8.5, "upper_mark_eV": -7.1}, "Ge 4p": {"electrons_per_atom": 3.3, "centre_eV": -1.68, "lower_mark_eV": -3.3, "upper_mark_eV": -1.0}, "Te 5s": {"electrons_per_atom": 1.7, "centre_eV": -12.1, "lower_mark_eV": -12.4, "upper_mark_eV": -11.4}, "Te 5p": {"electrons_per_atom": 4.6, "centre_eV": -3.75, "lower_mark_eV": -4.9, "upper_mark_eV": -2.3}}, "states_at_the_fermi_level_per_eV_per_atom": 0.43, "mean_states_per_eV_per_atom_in_ranges_from_the_fermi_level": {"−1.5 to 0 eV": 0.44, "−0.3 to 0 eV": 0.4, "0 to 0.3 eV": 0.42, "0 to 1.5 eV": 0.45}, "shares_at_the_fermi_level_percent": {"Y 4d": 76, "Ge 4p": 6, "Te 5p": 4, "Pd 4d": 2, "the rest": 11}, "states_at_the_fermi_level_per_eV_per_atom_of_its_element": {"Y 4d": 0.66, "Pd 4d": 0.16, "Ge 4s": 0.004, "Ge 4p": 0.13, "Te 5s": 0.007, "Te 5p": 0.061}}, "ground_state": {"method": "r²SCAN+rVV10", "program": "our DFT code", "energy_above_hull_meV_per_atom": 57, "magnetic_order": "none"}, "notes_on_the_results": {"notes": ["Part of Y 4d lies far down, among the s bands, which pull its lower mark down to −7.5 eV, so that isn't given as a value.", "Within 1.5 eV of the Fermi level the density of states, per eV and atom and averaged over about 0.1 eV, is highest (1.02) at −1.40 eV. It stays above half of that from −2.03 to −0.93 eV, which reaches beyond those 1.5 eV. Within 1.5 eV of the Fermi level it is lowest (0.027) at −0.45 eV."]}, "run_times": {"this_property": ["Our DFT code, r²SCAN+rVV10 single point with density of states (16 atoms, 5×5×5 k-mesh, 10×10×10 k-mesh for the density of states): 71 s on 16 vCPUs (Intel Xeon)."]}}